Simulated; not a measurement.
{"formula": "ZrTaCo2", "space_group": "Amm2", "property": "magnetic ground state among collinear orders", "method": {"name": "r²SCAN", "program": "dft", "known_error": "On metals of V to Ni other than oxides and halides in our tests, it told rightly whether a magnet has a net moment or is an antiferromagnet in 82 of 96, made strong magnets' net moments 14% too large on average, and gave moments to 13 of 22 that have no magnetic order. Its competing phases and elements may have used any of our builds. Put on one zero, their energies agreed within 0.13 meV per atom in nine of ten, but about one magnetic run in fifty ended in another state."}, "notes": ["The moments are spins alone, and a site's is that within a sphere whose radius is about 0.4 of its atom's shortest bond.", "A label such as Co1 counts that element's sites, in the structure's order.", "The values with spin–orbit coupling rest on a further run, with no atom moved and the spins started along c. All the others leave it out.", "Moments that are too large can reverse the polarisation's sign, as they do in iron.", "r²SCAN puts the magnetic metals Cr, Fe and Co too low in energy beside many of their compounds, so one that has been made can seem unstable, most of all where that element is among its competing phases.", "In our tests r²SCAN made most magnetic metals' net moments too large, a few by over half. A weak moment can be several times too large, and even a large one may not be real."], "caution": "Some of these results are doubtful; see the notes after them.", "values": {"magnetic_order": "ferrimagnetic", "kind_of_order_is_decided_in_this_method": true, "net_moment_μB_per_formula_unit": 0.09, "magnetisation_T": 0.018, "site_moments_μB": {"Zr": -0.06, "Ta": 0.1, "Co1": -0.8, "Co2": 0.82}, "spin_polarisation_at_fermi_level_percent": -18, "with_spin_orbit": {"sizes_of_spin_moments_μB": {"Co": 0.8}, "net_spin_moment_μB_per_formula_unit": 0.08}, "without_it_on_the_same_k_points": {"sizes_of_spin_moments_μB": {"Co": 0.81}, "net_spin_moment_μB_per_formula_unit": 0.09}, "list_of_orders": [{"order": "the ground state's order (spins opposed in all of the Co1–Co2 pairs at 2.65 Å, all at 4.04 Å and none of the Co1–Co1 pairs at 5.09 Å)", "energy_meV_per_magnetic_atom": -23}, {"order": "spins opposed in all of the Co1–Co2 pairs at 2.65 Å, half at 4.04 Å and all of the Co1–Co1 pairs at 5.09 Å (0.6 μB on Co)", "energy_meV_per_magnetic_atom": -14.9}, {"order": "spins opposed in half of the Co1–Co2 pairs at 2.65 Å, half at 4.04 Å and all of the Co1–Co1 pairs at 5.09 Å (0.6 μB on Co)", "energy_meV_per_magnetic_atom": -13.3}, {"order": "parallel spins (0.4 μB on Co)", "energy_meV_per_magnetic_atom": 0}]}, "structure": {"cell": {"a": 4.054, "b": 3.069, "c": 9.709}, "sites": [["Zr", "2a", 0, 0, 0], ["Ta", "2b", 0.5, 0, 0.2797], ["Co", "2a", 0, 0, 0.733], ["Co", "2b", 0.5, 0, 0.557]], "relaxed_in": "r²SCAN", "starting_structure": "a calculated one from the Alexandria database"}, "ground_state": {"method": "r²SCAN", "program": "dft", "energy_above_hull_meV_per_atom": 101}, "notes_on_the_results": {"notes": ["By their coarse meshes of k-points, the list's energies can be several meV off.", "The polarisation is averaged over about 0.1 eV, and is negative since it favours the minority spin.", "Another structure of this formula, one from Alexandria in space group P2_1/m, lies 16 meV per atom below the crystal.", "Spins are opposed in all of the Co1–Co2 pairs at 2.65 Å and in none of the Co1–Co1 pairs at 3.07 Å.", "This is the lowest state found from 11 collinear starts. The list's distances and energies, per Co, are from rougher runs with fewer k-points, on the structure relaxed from parallel spins. With the two compared states relaxed and with the full k-points, this state lies 25 meV per Co below parallel spins. The list leaves out further states, from −12.6 up."]}}